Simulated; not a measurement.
{"formula": "Ba2In", "space_group": "I4/mmm", "property": "relaxed structure and formation energy", "method": {"name": "r²SCAN", "program": "dft", "known_error": "On layered and molecular crystals in our tests, it missed measured formation enthalpies by 0.09 eV per atom on average, and without dispersion forces made volumes 4% too large. Its competing phases and elements may have used any of our builds. Put on one zero, their energies agreed within 0.13 meV per atom in nine of ten, but about one magnetic run in fifty ended in another state."}, "notes": ["A learned potential took the relaxation's first steps, and DFT finished it. No distortion of lower symmetry was looked for, except any that an order of spins or orbitals brings, so the crystal may be unstable against one.", "The hull is built from a list of measured and predicted phases of these elements, in the same method. Most of those were relaxed by a learned potential and then loosely by DFT, which in a few left the potential's cell as it was.", "The states at the Fermi level are averaged over about 0.1 eV.", "The formation energy is relative to bcc Ba and tetragonal In."], "caution": "Some of these results are doubtful; see the notes after them.", "structure": {"cell": {"a": 4.311, "c": 15.74}, "sites": [["Ba", "4e", 0, 0, 0.3733], ["In", "2a", 0, 0, 0]], "relaxed_in": "r²SCAN", "before_relaxation": {"source": "a calculated one from the Alexandria database", "space_group": "I4/mmm", "cell": {"a": 4.359, "c": 15.074}, "sites": [["Ba", "4e", 0, 0, 0.369], ["In", "2a", 0, 0, 0]]}}, "values": {"formation_energy_eV_per_atom": -0.413, "energy_above_hull_meV_per_atom": 25, "cohesive_energy_eV_per_atom": 2.57, "band_gap_eV": 0.0, "states_at_fermi_level_per_eV_per_atom": 0.52, "unenhanced_sommerfeld_coefficient_mJ_per_K2_per_mol_of_atoms": 1.23, "density_g_per_cm3": 4.42, "volume_Å3_per_atom": 48.76, "magnetic_order": "antiferromagnetic", "kind_of_order_is_decided_in_this_method": true, "net_moment_μB_per_formula_unit": 0.0, "dimensions_of_bonding": 2, "is_polar": false, "nearest_neighbours_Å": {"Ba–In": 3.64}, "neighbours": {"Ba": "4 In at 3.64 Å and 5 Ba (1 at 3.99 and 4 at 4.31 Å)", "In": "8 Ba at 3.64 Å [cube]"}, "lowest_mixture_of_other_formulas": [{"formula": "Ba28In11", "space_group": "Imm2", "share_of_atoms": 0.765, "formation_energy_eV_per_atom": -0.395, "structure_is_by_analogy": true}, {"formula": "BaIn", "space_group": "Cmcm", "share_of_atoms": 0.235, "formation_energy_eV_per_atom": -0.579, "structure_is_from": "the Materials Project"}], "energy_above_that_mixture_meV_per_atom": 25}, "notes_on_the_results": {"notes": ["The strongest bonds, judged by their lengths, form layers, and the shortest contact between those is Ba–Ba at 4.93 Å.", "Another structure of this formula, one from the Materials Project in space group Pnma, lies 15 meV per atom below the crystal. That structure has a formation energy of −0.428 eV per atom and 44.1 Å³ per atom, and is listed with 12 atoms in its primitive cell. On its own mesh of k-points, that structure's gap is zero in r²SCAN. The Materials Project or the COD lists a sample in that space group.", "Only some starts reach its moments, and DFT often gives such a metal moments that the real one lacks, so this one's may not be real."]}, "run_times": {"relaxation_and_ground_state": ["The learned potential PET-MAD, first guess at the structure, which DFT may not use (3 atoms): 14 s on 4 vCPUs (AMD EPYC).", "r²SCAN single point, 11 runs: from 6 s (3 atoms, 243 k-points, light settings) to 20 s (6 atoms, 128 k-points, spin-polarised, light settings) on 4 vCPUs (AMD EPYC), summing to 2.4 min.", "r²SCAN relaxation (3 atoms, 288 k-points, spin-polarised, 6 steps): 36 s on 4 vCPUs (AMD EPYC).", "r²SCAN relaxation, 4 runs: from 11 s (3 atoms, 1,728 k-points, 3 steps) to 36 s (3 atoms, 1,728 k-points, spin-polarised, 5 steps) on 16 vCPUs (AMD EPYC), summing to 1.8 min.", "r²SCAN single point with band energies (6 atoms, 864 k-points, bands at 166 k-points, spin-polarised): 43 s on 16 vCPUs (AMD EPYC).", "Together these used 52 vCPU-minutes."]}}